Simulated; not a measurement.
{"material": "amorphous B₆₃Si₃₇ oxide", "family": "silicate glasses and oxynitrides", "design": {"base": "B", "second": "Si", "second_percent": 37, "third": null, "third_percent": 0, "fourth": null, "fourth_percent": 0, "nitrogen": 0}, "nominal_atomic_percent": {"B": 23.46, "O": 62.76, "Si": 13.78}, "method": "One cell of this glass, which learned potentials quenched from the melt and DFT then relaxed. One cell's values scatter about the glass's. Springs kept the hot anions from pairing. So fast a quench leaves more disorder than a real glass has, and the composition may really crystallise or unmix. VASP then calculated the cells in r²SCAN+rVV10 at one k-point, without spin. A cell counts as relaxed if no force is over 0.15 eV/Å. A learned potential proposes how the ions follow a strain or a field, and directions in which it slides are pinned. That can leave one cell's modulus a fifth too high. The moduli are Voigt's averages, an upper bound. Neighbours are counted within 1.32 times the cation's usual distance to its three nearest anions, and their means are over the cations. The mean bond length averages each kind of bond's median. The formation energy is from the elements' crystals and molecules, whose runs had their own cutoff and k-meshes, with no correction. The electrons' responses are plain r²SCAN's. The spectrum is of independent electrons on a finer mesh, with the empty bands raised by HSE06's shift. Tauc's line is fitted where α is 30,000 to 200,000 per cm, and no gap is given where it ends well below the cells' lowest transitions. The index is at 633 nm, from ε∞ in a finite field, with that spectrum's dispersion.", "check_against_measurements": {"summary": "Against measurements on dense films and bulk glasses of oxides and oxynitrides, this method's mean error, and its root-mean-square error in a change, were: density 1% low and 5% (45 cases); Young's modulus 18% low and 21% (29 cases); index 1% high and 3% (34 cases); dielectric constant κ 3% low and 37% (76 cases); Tauc gap 13% low and 23% (31 cases, and 1 with no value). Over amorphous materials of all sorts, they were 1% high and 2% for 50 bond lengths, and 1% high and 13% for 53 coordination numbers. No formation energy or thermal conductivity was compared.", "properties": {"density": {"bar": "met", "least_change_taken_as_resolved": "12%"}, "Young's modulus": {"bar": "missed, with an error in a change of 21% (23% among films), against a bar of 11% and 64% for predicting no change", "least_change_taken_as_resolved": "26%"}, "refractive index": {"bar": "missed, with an error in a change of 4.1% among films, against a bar of 3.5% and 19% for predicting no change", "least_change_taken_as_resolved": "7%"}, "dielectric constant κ": {"bar": "missed, with an error in a change of 37% (45% among films), against a bar of 15% and 90% for predicting no change", "least_change_taken_as_resolved": "57%"}, "Tauc gap": {"bar": "missed, with an error in a change of 23%, against a bar of 9% and 39% for predicting no change", "least_change_taken_as_resolved": "26%"}, "mean bond length": {"bar": "missed, with an error in a change of 2.7% among films, against a bar of 2% and 22% for predicting no change", "least_change_taken_as_resolved": "4%"}, "mean coordination number": {"bar": "missed, with an error in a change of 13% (15% among films), against a bar of 10% and 69% for predicting no change", "least_change_taken_as_resolved": "17%"}}}, "atoms_in_the_cell": {"B": 24, "O": 64, "Si": 14}, "density_g_per_cm3": 1.957, "youngs_modulus_gpa": 28.032, "mean_coordination": 3.368, "mean_bond_length_angstrom": 1.477, "formation_energy_ev_per_atom": -2.712, "bulk_modulus_gpa": 18.839, "shear_modulus_gpa": 11.195, "failures": [], "structure_from_the_learned_potential": {"cubic_cell_side_angstrom": 11.212, "positions_angstrom": {"B": [[4.788, 1.701, 9.568], [2.706, 8.292, 9.944], [10.776, 9.596, 7.419], [9.801, 7.062, 0.039], [6.293, 5.097, 7.019], [6.489, 7.309, 8.021], [4.265, 1.12, 0.815], [4.524, 3.748, 8.091], [7.849, 2.232, 3.648], [5.275, 10.725, 5.276], [4.022, 7.728, 7.868], [0.162, 2.242, 8.744], [9.797, 5.231, 7.016], [6.291, 10.398, 0.53], [5.429, 0.762, 7.406], [7.998, 4.693, 2.03], [2.665, 3.076, 6.595], [3.965, 10.133, 11.147], [9.308, 2.854, 7.484], [0.499, 11.054, 9.159], [9.781, 3.341, 2.935], [8.115, 0.701, 11.074], [0.618, 3.95, 10.325], [7.437, 2.544, 1.23]], "O": [[10.292, 2.032, 7.945], [6.166, 10.077, 4.476], [0.451, 10.51, 7.92], [7.366, 10.782, 10.997], [4.907, 1.527, 10.906], [5.586, 4.611, 8.091], [10.865, 9.319, 6.095], [2.918, 7.83, 8.67], [6.659, 6.398, 6.996], [0.234, 10.304, 10.266], [6.718, 4.262, 6.013], [11.206, 9.795, 3.609], [3.235, 6.563, 4.13], [8.975, 2.924, 3.988], [10.132, 9.766, 1.266], [3.533, 3.951, 7.168], [2.598, 1.895, 3.88], [6.95, 8.329, 2.574], [9.812, 9.03, 8.184], [1.493, 3.54, 6.091], [6.894, 2.0, 4.586], [1.95, 8.627, 5.018], [5.716, 2.015, 6.909], [6.246, 10.675, 1.875], [2.98, 1.744, 6.456], [5.268, 7.754, 8.427], [9.461, 7.88, 3.021], [5.557, 10.869, 6.62], [0.817, 1.176, 9.29], [8.588, 7.264, 0.644], [7.692, 1.798, 2.353], [4.338, 2.902, 9.14], [0.391, 0.761, 1.136], [8.53, 10.298, 3.302], [1.261, 5.103, 10.601], [9.879, 7.076, 9.894], [1.608, 6.25, 6.192], [7.554, 1.957, 0.019], [5.113, 0.659, 8.727], [10.934, 6.784, 0.76], [1.466, 11.167, 5.242], [0.604, 3.509, 9.033], [5.273, 9.742, 11.121], [8.307, 2.231, 6.812], [4.399, 1.889, 1.941], [3.516, 4.221, 3.013], [11.157, 3.21, 0.065], [7.129, 3.88, 1.371], [9.455, 0.632, 10.927], [10.527, 4.93, 5.892], [4.082, 11.162, 4.786], [10.938, 2.702, 2.697], [3.558, 11.16, 0.771], [3.876, 7.579, 6.514], [3.091, 9.552, 10.3], [9.242, 4.209, 7.738], [7.594, 7.769, 8.665], [9.332, 4.327, 2.113], [2.07, 6.079, 1.746], [9.626, 6.525, 7.372], [1.134, 5.001, 3.944], [2.046, 2.767, 1.457], [2.004, 7.576, 10.849], [7.586, 5.855, 2.58]], "Si": [[6.937, 2.66, 6.074], [2.777, 0.863, 5.098], [0.886, 4.945, 5.551], [3.174, 2.693, 2.611], [8.161, 7.314, 2.22], [0.505, 2.357, 1.32], [2.496, 5.48, 3.174], [9.193, 7.576, 8.52], [0.784, 9.73, 5.01], [10.668, 10.948, 0.318], [9.853, 9.448, 2.839], [1.252, 6.375, 0.386], [6.958, 9.873, 3.092], [2.668, 7.264, 5.485]]}}, "structure_relaxed_by_dft": {"cubic_cell_side_angstrom": 11.247, "positions_angstrom": {"B": [[4.795, 1.746, 9.593], [2.719, 8.316, 9.948], [10.887, 9.576, 7.485], [9.83, 7.075, 0.047], [6.313, 5.101, 7.02], [6.529, 7.349, 7.992], [4.267, 1.169, 0.794], [4.509, 3.783, 8.093], [7.882, 2.211, 3.672], [5.274, 10.752, 5.316], [4.046, 7.782, 7.84], [0.163, 2.215, 8.781], [9.848, 5.251, 7.001], [6.272, 10.433, 0.556], [5.449, 0.756, 7.452], [8.039, 4.713, 2.069], [2.652, 3.107, 6.598], [3.939, 10.202, 11.147], [9.357, 2.843, 7.491], [0.534, 11.049, 9.225], [9.825, 3.342, 2.978], [8.13, 0.696, 11.131], [0.612, 3.938, 10.374], [7.465, 2.552, 1.252]], "O": [[10.331, 2.01, 7.969], [6.163, 10.101, 4.511], [0.55, 10.467, 7.998], [7.366, 10.822, 11.088], [4.912, 1.627, 10.941], [5.588, 4.625, 8.086], [10.964, 9.318, 6.154], [2.962, 7.87, 8.671], [6.696, 6.397, 6.999], [0.232, 10.323, 10.341], [6.731, 4.249, 6.022], [11.185, 9.878, 3.666], [3.256, 6.587, 4.106], [9.012, 2.896, 4.016], [10.143, 9.812, 1.308], [3.532, 3.984, 7.156], [2.622, 1.911, 3.905], [6.97, 8.362, 2.589], [9.918, 9.013, 8.248], [1.479, 3.577, 6.095], [6.925, 1.98, 4.613], [1.948, 8.655, 4.951], [5.742, 2.0, 6.935], [6.207, 10.689, 1.906], [2.961, 1.769, 6.478], [5.307, 7.82, 8.369], [9.478, 7.93, 3.066], [5.543, 10.893, 6.666], [0.813, 1.149, 9.334], [8.633, 7.289, 0.684], [7.711, 1.796, 2.373], [4.316, 2.921, 9.124], [0.369, 0.76, 1.16], [8.514, 10.347, 3.323], [1.238, 5.103, 10.644], [9.858, 7.038, 9.934], [1.626, 6.284, 6.158], [7.589, 1.961, 0.042], [5.133, 0.681, 8.781], [10.989, 6.833, 0.745], [1.481, 11.198, 5.27], [0.603, 3.481, 9.085], [5.248, 9.806, 11.157], [8.328, 2.232, 6.846], [4.413, 1.885, 1.957], [3.532, 4.229, 3.011], [11.195, 3.2, 0.088], [7.175, 3.893, 1.408], [9.472, 0.607, 10.965], [10.567, 4.99, 5.856], [4.089, 11.213, 4.825], [10.987, 2.71, 2.727], [3.53, 0.018, 0.69], [3.869, 7.652, 6.485], [3.065, 9.582, 10.325], [9.325, 4.204, 7.708], [7.639, 7.816, 8.628], [9.372, 4.344, 2.179], [2.092, 6.088, 1.72], [9.667, 6.532, 7.395], [1.155, 5.021, 3.922], [2.055, 2.75, 1.476], [2.031, 7.566, 10.839], [7.632, 5.884, 2.613]], "Si": [[6.958, 2.647, 6.099], [2.781, 0.875, 5.125], [0.89, 4.979, 5.526], [3.191, 2.694, 2.625], [8.188, 7.347, 2.254], [0.508, 2.354, 1.347], [2.519, 5.497, 3.151], [9.239, 7.58, 8.545], [0.79, 9.767, 5.026], [10.685, 10.979, 0.343], [9.85, 9.505, 2.878], [1.264, 6.395, 0.366], [6.944, 9.905, 3.118], [2.677, 7.307, 5.448]]}}, "run_times": ["melt and quench on the learned potential PET-MAD-S 1.6 (with VASP's single points, to correct its pressure), 6 runs (102 atoms): 6,067 to 10,368 s each on 4 vCPUs (AMD EPYC).", "r²SCAN+rVV10 relaxation in VASP, 6 runs (102 atoms): 245 to 566 s each on 16 vCPUs (AMD EPYC, Intel Xeon).", "r²SCAN response to a field in VASP, 4 runs (102 atoms): 798 to 1,749 s each on 16 vCPUs (AMD EPYC, Intel Xeon).", "r²SCAN response to a field in VASP (again, by damped steps, as the Born charges had missed their sum rule), 2 runs (102 atoms): 1,134 to 2,321 s each on 16 vCPUs (AMD EPYC).", "r²SCAN+rVV10 force constants in VASP, 4 runs (102 atoms): 240 to 731 s each on 16 vCPUs (AMD EPYC, Intel Xeon).", "r²SCAN+rVV10 elastic constants in VASP, 6 runs (102 atoms): 627 to 1,290 s each on 16 vCPUs (AMD EPYC, Intel Xeon).", "HSE06 levels in VASP, 4 runs (102 atoms): 131 to 182 s each on 16 vCPUs (Intel Xeon).", "r²SCAN optical spectrum in VASP, 4 runs (102 atoms): 382 to 547 s each on 16 vCPUs (AMD EPYC, Intel Xeon)."]}